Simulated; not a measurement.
{"formula": "Ba3InTi2O9", "space_group": "P-3m1", "property": "plasma frequency and Fermi velocity", "method": {"name": "r²SCAN", "program": "The DFT code and BoltzTraP2 26.3.1", "known_error": "In our tests on 28 metals, its plasma frequencies missed the measured ones by 13% in the median and were mostly too high, most of all in the magnets Fe and FeSn, at 1.7 and 2.6 times the measured."}, "notes": ["BoltzTraP2 interpolated the bands from 336 irreducible k-points. The sums over the Fermi surface are at 300 K, without spin–orbit coupling. The plasma frequency is Drude's, unscreened. All electrons are taken to have one mean free path λ, which isn't calculated. Correlations that make electrons heavier are left out.", "These are the figures of the magnetic order that is given, and can change much with that order.", "The remaining notes are on the crystal's structure and ground state.", "r²SCAN can give a metal moments that are too large, or that the real one lacks, and can choose the wrong order."], "caution": "The crystal's structure or ground state is in some doubt; see the notes after the results.", "values": {"plasma_frequency_eV": 1.32, "rms_fermi_velocity_1e5_m_per_s": 1.59, "resistivity_times_mean_free_path_1e-16_ohm_m2": 48.2, "lowest_plasma_frequency_eV": 0.95, "highest_plasma_frequency_eV": 1.48, "resistivity_times_mean_free_path_along_best_axis_1e-16_ohm_m2": 39.4, "resistivity_times_mean_free_path_along_worst_axis_1e-16_ohm_m2": 86.7, "spin_polarisation_of_current_percent": -100}, "structure": {"cell": {"a": 5.768, "c": 7.094}, "sites": [["Ba", "1a", 0, 0, 0], ["Ba", "2d", "1/3", "2/3", 0.328], ["In", "1b", 0, 0, 0.5], ["Ti", "2d", "1/3", "2/3", 0.8251], ["O", "3e", 0.5, 0, 0], ["O", "6i", 0.1742, 0.8258, 0.6789]], "relaxed_in": "r²SCAN", "starting_structure": "a calculated one from the Alexandria database"}, "ground_state": {"method": "r²SCAN", "program": "dft", "energy_above_hull_meV_per_atom": 28, "magnetic_order": "ferromagnetic", "kind_of_order_is_decided_in_this_method": false}, "notes_on_the_results": {"notes": ["The plasma frequency is 1.48 eV in the ab plane and 0.95 along c, with a root mean square of 1.32.", "The resistivity times λ is 39.4 × 10⁻¹⁶ Ω m² in the ab plane and 86.7 along c, with a harmonic mean of 48.2.", "The mean plasma frequency is 0.03 eV for the majority spin and 1.32 eV for the minority spin, which add in squares. In these sums the two spins have 0.00 and 0.36 states per eV and atom. With one relaxation time, the current's spin polarisation is 100%, in favour of the minority spin.", "The remaining notes are on the crystal's structure and ground state.", "The magnetic order is undecided, since the lowest states are too close to rank with confidence.", "The ground state's Fermi level lies about 0.3 eV below a gap of about 3.1 eV, with 1 hole between them for every 15 atoms. The crystal's carriers and moments are those of holes in its anions' p bands. A functional without exact exchange spreads such holes too far, and so can a hybrid on the same symmetric structure. A real crystal would probably trap them, on single anions or in bonds between two, and not be a magnetic metal."]}, "run_times": {"this_property": ["r²SCAN single point with band energies, 5 runs (15 atoms, 486 k-points, spin-polarised): from 22 s (bands at 55 k-points) to 37 s (bands at 320 k-points) on 16 vCPUs (AMD EPYC), summing to 2.5 min.", "BoltzTraP2, band interpolation and Boltzmann transport, 3 runs (15 atoms, 12 bands): from 3 s (55 irreducible k-points) to 5 s (336 irreducible k-points) on 4 vCPUs (AMD EPYC), summing to 12 s.", "Together these used 41 vCPU-minutes."]}}